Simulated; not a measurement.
{"formula": "YFeIrGe2", "space_group": "I-4m2", "property": "Mössbauer parameters", "of": {"nucleus": "193Ir"}, "method": {"name": "r²SCAN", "program": "dft", "known_error": "These runs use the DFT code's usual PAW data, as the ground state did."}, "notes": ["The hyperfine field rests on the calculated magnetic order, leaves out its orbital and dipolar parts, which can be as large, and isn't given as a value. It has hardly been tested at this nucleus, and may be several times off.", "Spin–orbit coupling is left out, which can move the gradients at and beside Ir. In our tests it moved some heavy elements' by next to nothing, and Bi's in Bi₂Se₃ by over half.", "The gradients are those of the magnetic state, whose order, uneven filling of the orbitals or slight distortion can give a site a gradient or an asymmetry that the structure's symmetry forbids.", "The remaining notes are on the crystal's structure and ground state.", "r²SCAN puts the magnetic metals Cr, Fe and Co too low in energy beside many of their compounds, so one that has been made can seem unstable, most of all where that element is among its competing phases.", "r²SCAN can give a metal moments that are too large, or that the real one lacks, and can choose the wrong order."], "caution": "The crystal's structure or ground state is in some doubt; see the notes after the results.", "structure": {"cell": {"a": 4.043, "c": 10.481}, "sites": [["Y", "2a", 0, 0, 0], ["Fe", "2c", 0, 0.5, 0.25], ["Ir", "2d", 0, 0.5, 0.75], ["Ge", "4e", 0, 0, 0.3805]], "relaxed_in": "r²SCAN", "starting_structure": "a calculated one from the Alexandria database"}, "values": {"sites": {"Ir": {"isomer_shift_mm_per_s": -0.3, "quadrupole_splitting_mm_per_s": 0.36, "Vzz_1e21_V_per_m2": 2.34, "asymmetry": 0.14, "Vzz_axis": "at 27° to its shortest bond (to Ge)", "contact_hyperfine_field_T": null}}}, "ground_state": {"method": "r²SCAN", "program": "dft", "energy_above_hull_meV_per_atom": 80, "magnetic_order": "antiferromagnetic"}, "notes_on_the_results": {"notes": ["The parameters are for atoms at rest. Velocities are for the γ ray of 73 keV. The splitting has the sign of eQVzz, for the ground level's tabulated quadrupole moment Q of +751 mb (Stone, IAEA, INDC(NDS)-0833, 2021).", "At Ir the calculation gives a contact hyperfine field of size 10.7 T.", "By Löwdin's projections in the DFT code, Ir's d orbitals hold 8.15 electrons, and dxy + dx²−y² − (dxz + dyz)/2 − dz² is +0.01, with z along the axis of Vzz. These counts move charge from anions to cations, so they compare only between sites with like neighbours, and to about 0.03 electron. A positive imbalance makes Vzz more positive, but uneven p orbitals, which aren't counted, often outweigh it.", "The isomer shift is against Ir metal, from the density at the nucleus by a straight line that is fitted to the measured shifts of 7 sites. So few sites make the known error itself unsure, and five of them are complex ions, which we calculated in salts of our own choice.", "The remaining notes are on the crystal's structure and ground state.", "In its magnetic order, a distortion strains the crystal by up to 1.1% and shifts atoms by up to 0.06 Å, which is averaged out in the structure that is given."]}, "run_times": {"this_property": ["r²SCAN single point with electric field gradients (10 atoms, 2,304 k-points, spin-polarised): 4.8 min on 16 vCPUs (Intel Xeon).", "r²SCAN single point with electric field gradients on a coarser k-mesh as a check (10 atoms, 1,152 k-points, spin-polarised): 2.9 min on 16 vCPUs (Intel Xeon).", "r²SCAN single point (10 atoms, 576 k-points, spin-polarised): 76 s on 16 vCPUs (AMD EPYC).", "Together these used 2.4 vCPU-hours."]}}